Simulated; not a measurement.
{"formula": "MnPS3", "space_group": "C2/m", "property": "an insulator's band gap by Slater's half-occupation idea, a semilocal stand-in for GW", "method": {"name": "the DFT-1/2 method, starting from the crystal as relaxed in r²SCAN+rVV10", "program": "VASP 6.6.1; Quantum ESPRESSO 7.5 for the free atoms' tabulated potentials", "run_in": "PBEsol-1/2", "in_general": "Ferreira, Marques and Teles's method (2008) adds to PBEsol the change in an atom's potential on losing half an electron, cut off to give the widest gap. It is self-consistent, without spin–orbit coupling. Against Tran and Blaha's measured gaps (2017), ours average 0.3 eV too wide for 32 semiconductors (at worst 1.0), and too narrow for five wide-gap oxides (0.5), seven wide-gap halides (1.0), and copper(I) oxide and halides (0.9). Quantum ESPRESSO's atomic code gives that change in the potential, and VASP the levels. Our own scripts trim the change, add it to the PAW data, choose the shells and radii, and find the band edges.", "caveats": ["The method is poor for magnets. In our tests the gaps of Fe₂O₃, MnO and NiO lay 0.6, 1.6 and 3.3 eV under the measured ones, Cr₂O₃'s wasn't widened, and CoO's and EuO's stayed closed. Both spins have the same correction here, but Doumont, Tran and Blaha (2019) did little better on the first five with one that depends on the spin. It can also err the other way: ferromagnetic GdN got a least direct gap of 1.9 eV, for a measured optical gap of 0.9 (Trodahl et al., 2007).", "Its base functional and its rule for d shells were kept here partly because the alternatives overshot measured gaps further, and this crystal may have been among those compared."]}, "notes": ["In plain PBEsol, the valence top's projection on the atoms' orbitals is 53% Mn d and 40% S p. Half an electron was taken from each of Mn 3d and S 3p.", "The method is poor for magnets. In our tests the gaps of Fe₂O₃, MnO and NiO lay 0.6, 1.6 and 3.3 eV under the measured ones, Cr₂O₃'s wasn't widened, and CoO's and EuO's stayed closed. Both spins have the same correction here, but Doumont, Tran and Blaha (2019) did little better on the first five with one that depends on the spin. It can also err the other way: ferromagnetic GdN got a least direct gap of 1.9 eV, for a measured optical gap of 0.9 (Trodahl et al., 2007)."], "caution": "Some of these results are doubtful; see the notes after them.", "structure": {"cell": {"a": 6.03, "b": 10.45, "c": 6.781, "beta": 107.02}, "sites": [["Mn", "4g", 0, 0.1673, 0], ["P", "4i", 0.4438, 0, 0.8305], ["S", "4i", 0.2558, 0, 0.248], ["S", "8j", 0.2449, 0.3373, 0.2497]], "relaxed_in": "r²SCAN+rVV10", "starting_structure": "a calculated one from the Materials Project"}, "values": {"band_gap_in_PBEsol-1/2_in_eV": 1.91, "excess_of_the_least_direct_gap_over_the_band_gap_in_PBEsol-1/2_in_eV": 0.04}, "notes_on_the_results": {"notes": ["Band gap in PBEsol-1/2, by VASP, on the structure and in the magnetic order that r²SCAN+rVV10 gave: 1.91 eV, indirect, from a point near k = (0.4, 1, −0.31) to a point near k = (0.65, 0, −0.4). The least direct gap is 1.95 eV, at a point near k = (0.36, 1, −0.33). Here k is in the reciprocal axes of the conventional cell.", "The radii were scanned on a coarser k-mesh, where plain PBEsol gives a gap of 1.12 eV. Each shell was scanned with the other kept shells corrected. With Mn 3d's potential cut off at 0.58, 0.68 and 0.79 Å, the gap is 1.89, 1.91 and 1.88 eV, against 1.77 without it, so 0.67 Å was taken, at the peak of a curve through those. With S 3p's potential cut off at 1.50, 1.76 and 2.06 Å, the gap is 1.83, 1.91 and 1.82 eV, against 1.15 without it, so 1.75 Å was taken, at the peak of a curve through those.", "With the correction, the projection is 54% Mn d and 40% S p at the valence top, and 73% Mn d at the conduction bottom. Both edges have much Mn d in them. The correction lowers all of a shell's orbitals alike, so the method is unreliable for such a gap.", "Band gap in r²SCAN+rVV10 itself, by our DFT code in the ground state: 1.88 eV, indirect, from a point near k = (0.4, 1, −0.31) to a point near k = (0.65, 0, −0.39).", "Moments within atomic spheres in PBEsol-1/2: Mn 4.38 μB (r²SCAN+rVV10 has 4.33)."], "on_the_method": {"caveats": ["With the correction, the projection is 54% Mn d and 40% S p at the valence top, and 73% Mn d at the conduction bottom. Both edges have much Mn d in them. The correction lowers all of a shell's orbitals alike, so the method is unreliable for such a gap."]}}, "run_times": {"this_calculation": ["VASP, PBEsol-1/2 ground state and band-edge search, with the coarser runs that choose the correction (10 atoms, 48 k-points, spin-polarised): 10 min on 16 vCPUs (Intel Xeon)."]}}